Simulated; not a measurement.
{"formula": "InAl7N8", "space_group": "Cm", "property": "a dopant's or impurity's charge states, levels and formation energy", "of": {"defect": "Sr on In's site"}, "series": ["Guests on In's site in InAl7N8 (Cm)", "Sr on In's site in different crystals"], "results": {"r²SCAN": {"method": {"name": "r²SCAN supercell at one k-point, searched from several starting structures in PBEsol, corrected for its size, and set against HSE06's band edges, with the energies of the states that are stable or nearly so from a larger supercell of 128 atoms", "program": "VASP 6.6.1 for the supercells and the alignment of the band edges, and our DFT code for the host's permittivities, gap in HSE06 and competing phases, with our own scripts for the search, the relaxations and the size correction", "known_error": "As it's run here, 23 levels of single acceptors were 0.20 eV from measured ones on average, or 48% of their mean depth, and mostly too deep. It gave no value for 1 more, which may be the harder ones. The tests of the method as it's run here weren't blind: the calculation, and our rules for which values count, were refined after results on those cases had been seen, though nothing was fitted to them. With earlier builds and no larger supercell, a blind test missed our pass mark on 15 acceptors, whose depths were 0.20 eV from measured ones on average (75% of the mean depth), and mostly too large. Localised holes have come out as much as 0.8 eV too deep, which for Zn in Ga₂O₃ was 108% of the measured depth. Formation energies were checked only for 8 interstitial 3d metals in Si, and were 0.43 eV (16%) from measured ones on average, and mostly too low.", "formation_energies": "They are VASP's, all raised by 0.04 eV, which is our DFT code's difference from it on single points at a charge of −1, each with its own elements. That is because VASP's PAW files here are lighter."}, "values": {"host_band_gap_in_HSE06_eV": 4.53, "stable_charges": [1, 0, -1], "transition_levels": [{"charges": "+1/0", "above_valence_band_eV": null, "below_conduction_band_eV": null}, {"charges": "0/-1", "rests_on": "the carrier's orbital in the distorted cell without it, which avoids self-interaction", "above_valence_band_eV": 1.81, "below_conduction_band_eV": 2.72, "kind": "hole localised at the defect"}], "formation_energy_with_fermi_level_at_valence_band_top_eV": {"+1": 3.72, "0": 4.53, "-1": 6.34}, "formation_energy_with_fermi_level_in_mid_gap_eV": 4.08, "growth_for_these_energies": {"chemical_potentials_from_elements_at_0_K_eV": {"Sr": -2.06, "In": 0.0}, "in_equilibrium_with": ["the phases into which the crystal would decompose, in its place", "elemental In", "solid InN from the Materials Project", "solid SrIn₆ from Alexandria"]}, "unpaired_electrons": {"+1": 2, "0": 1, "-1": 0}, "capture_of_a_carrier": {"charge_before": 0, "captures": "electron", "zero_phonon_line_eV": 2.72, "relaxation_energy_eV": 0.72, "mean_phonon_energy_meV": 69, "huang_rhys_factor": 10.4, "classical_barrier_to_nonradiative_capture_eV": 1.39, "emission_peak_if_radiative_eV": 2.0, "emission_width_at_300_K_eV": 0.56}}, "bader_charges": {"method": "Bader's partition of r²SCAN's density in our DFT code, on VASP's structures and spins, in units of e. They are usually much smaller than formal charges.", "by_the_cell's_charge": {"+1": {"guest": 1.43, "atom_that_it_replaces": 1.54, "nearest_neighbours": [{"element": "N", "count": 4, "mean_charge": -2.1, "in_the_perfect_crystal": -2.27}]}, "−1": {"guest": 1.37, "atom_that_it_replaces": 1.54, "nearest_neighbours": [{"element": "N", "count": 4, "mean_charge": -2.4, "in_the_perfect_crystal": -2.27}]}}}, "second_code": {"method": "Our DFT code repeated the stable states in r²SCAN as single points on VASP's structures and spins, with its own PAW files and its own energies of the elements. It then searched each for a lower electronic state, with the spin free and the atoms held. The structures, the band edges, any change in a larger supercell and any hydrogen-like estimate are taken from the first calculation, so those aren't checked. For a localised carrier only the closed shell at its structure was repeated, since its energy is taken from that.", "levels_above_valence_band": {"(0/−1)": {"VASP_eV": 1.81, "dft_eV": 1.81, "difference_as_percent_of_the_gap": -0.2}}, "formation_energy_from_the_elements_in_mid_gap": {"VASP_eV": 1.98, "dft_eV": 2.02, "difference_as_percent": 2.1}, "search_by_charge": {"+1": "It found no state more than 0.05 eV lower.", "−1": "It found no state more than 0.05 eV lower."}}}, "HSE06": {"method": {"name": "HSE06 supercell at one k-point, with the atoms relaxed from where r²SCAN left them after a search in PBEsol, and corrected for its size, with r²SCAN's changes of energy in a larger supercell of 128 atoms", "program": "Our DFT code, after the semilocal runs in VASP 6.6.1, with our own scripts for the search, the relaxations and the size correction", "known_error": "As it's run here, 22 levels of single acceptors were 0.12 eV from measured ones on average, or 29% of their mean depth. It gave no value for 2 more, which may be the harder ones. The tests of the method as it's run here weren't blind: the calculation, and our rules for which values count, were refined after results on those cases had been seen, though nothing was fitted to them. It usually binds a localised hole less deeply than the study in r²SCAN does."}, "values": {"host_band_gap_eV": 4.54, "stable_charges": [1, 0, -1], "further_charges_may_be_stable": true, "transition_levels": [{"charges": "+1/0", "above_valence_band_eV": 0.74, "below_conduction_band_eV": 3.8}, {"charges": "0/-1", "above_valence_band_eV": 1.48, "below_conduction_band_eV": 3.06}], "capture_of_a_carrier": {"charge_before": 0, "captures": "electron", "zero_phonon_line_eV": 3.06, "relaxation_energy_eV": 0.83, "mean_phonon_energy_meV": 70, "huang_rhys_factor": 11.9, "classical_barrier_to_nonradiative_capture_eV": 1.51, "emission_peak_if_radiative_eV": 2.23, "emission_width_at_300_K_eV": 0.61}}}, "DD-RSH-CAM": {"method": {"name": "DD-RSH-CAM supercell at one k-point, with the atoms relaxed from where r²SCAN left them after a search in PBEsol, and corrected for its size, with r²SCAN's changes of energy in a larger supercell of 128 atoms", "program": "Our DFT code, after the semilocal runs in VASP 6.6.1, with our own scripts for the search, the relaxations and the size correction", "known_error": "As it's run here, 20 levels of single acceptors were 0.53 eV from measured ones on average, or 122% of their mean depth, and mostly too deep. We count that as a miss. It gave no value for 4 more, which may be the harder ones. The tests of the method as it's run here weren't blind: the calculation, and our rules for which values count, were refined after results on those cases had been seen, though nothing was fitted to them. Localised holes have come out over 1 eV too deep, which for Li in MgO is over 150% of the measured depth."}, "values": {"host_band_gap_eV": 5.22, "stable_charges": [2, 1, 0, -1], "transition_levels": [{"charges": "+2/+1", "above_valence_band_eV": 0.73, "below_conduction_band_eV": 4.49}, {"charges": "+1/0", "above_valence_band_eV": 1.36, "below_conduction_band_eV": 3.86}, {"charges": "0/-1", "above_valence_band_eV": 2.11, "below_conduction_band_eV": 3.11}]}}}, "formation_energy_from_the_elements_in_mid_gap": {"about": "The guest comes from its element at 0 K, and any atom that it replaces returns to its own, so no compound limits their chemical potentials. The Fermi level is in the middle of HSE06's gap, and each method has its own lowest charge there. The elements have r²SCAN's structures and magnetic orders in each method, but for weak moments and moves worth under 0.05 eV, and any change that r²SCAN found in a larger supercell is added in each. Unless it's noted otherwise, the r²SCAN and rev-vdW-DF2 values are VASP's, shifted by our DFT code's difference from it on single points in r²SCAN. The HSE06 value comes from the same code and supercells as its levels, with no dispersion forces. The rev-vdW-DF2 value comes from single points in VASP on r²SCAN's structures and spins, at each charge within 0.5 eV of the lowest in r²SCAN. HSE06's and rev-vdW-DF2's formation energies haven't been checked against measurements.", "r²SCAN": {"program": "VASP, shifted towards our DFT code", "charge": -1, "energy_eV": 2.02}, "HSE06": {"program": "our DFT code", "charge": -1, "energy_eV": 1.93, "by_charge_with_fermi_level_at_valence_band_top_eV": {"+1": 1.98, "0": 2.72, "−1": 4.2}}, "rev-vdW-DF2": {"program": "VASP, shifted towards our DFT code", "charge": -1, "energy_eV": 1.66}, "agreement": {"on_the_sign": "they agree", "spread_eV": 0.36, "spread_as_percent_of_the_mean_size": 19}}, "explaining_quantities": {"about": "These are for the first supercell, and the charges that came out stable, except those whose energy is only an estimate. Each functional relaxes from the last one's structure, and stops once it's predicted to gain under 8 meV more (16 in r²SCAN, after its first step), so distances may be a few hundredths of an Å off its own minimum, or still the last one's. One k-point can split bonds that should be equal, by as much as 6% for a soft centre in a narrow gap, and so a splitting of that size doesn't show a real distortion. A guest's move off its site may be false too. Orbitals are Kohn–Sham ones at the supercell's one k-point, which misses the band edges, and count from that functional's own valence-band top with no correction for the cell's charge, so they aren't transition levels. The nearest atoms needn't all be bonded.", "host_band_edges_on_r²SCAN's_structure_with_the_mean_potentials_aligned": {"r²SCAN": {"valence_band_top_eV": 0.0, "conduction_band_bottom_eV": 3.81}, "HSE06": {"valence_band_top_eV": -0.63, "conduction_band_bottom_eV": 3.9}}, "host_static_permittivity_in_r²SCAN_principal_values": [8.3, 8.3, 9.5], "r²SCAN": {"moments_and_shares": "within VASP's atomic spheres", "nearest_atoms_of_the_replaced_atom_Å": {"N": [2.08, 2.08, 2.09, 2.11]}, "by_charge": {"+1": {"nearest_atoms_Å": {"N": [2.26, 2.26, 2.27, 2.33]}, "guest_off_its_site_Å": 0.17, "largest_move_of_a_host_atom_Å": 0.28, "the_cell's_moment_μB": 2, "moment_on_the_guest_μB": 0.19, "highest_filled_orbital": {"eV": 0.29, "percent_on_the_guest": 14}, "lowest_empty_orbital": {"eV": 0.79, "percent_on_the_guest": 16}}, "0": {"nearest_atoms_Å": {"N": [2.25, 2.27, 2.27, 2.33]}, "guest_off_its_site_Å": 0.18, "largest_move_of_a_host_atom_Å": 0.34, "percent_of_the_trapped_carrier_on_the_guest": 17}, "-1": {"nearest_atoms_Å": {"N": [2.27, 2.27, 2.28, 2.33]}, "guest_off_its_site_Å": 0.05, "largest_move_of_a_host_atom_Å": 0.26, "the_cell's_moment_μB": 0, "highest_filled_orbital": {"eV": 0.65, "percent_on_the_guest": 14}, "lowest_empty_orbital": {"eV": 4.88, "percent_on_the_guest": 1}}}}, "HSE06": {"moments_and_shares": "Hirshfeld's and Voronoi's, in our DFT code", "nearest_atoms_of_the_replaced_atom_Å": {"N": [2.08, 2.08, 2.08, 2.11]}, "by_charge": {"+2": {"is_settled": false, "nearest_atoms_Å": {"N": [2.27, 2.27, 2.28, 2.33]}, "guest_off_its_site_Å": 0.18, "largest_move_of_a_host_atom_Å": 0.29, "the_cell's_moment_μB": 3, "moment_on_the_guest_μB": 0.23, "highest_filled_orbital": {"eV": 0.01, "percent_on_the_guest": 6}, "lowest_empty_orbital": {"eV": 1.48, "percent_on_the_guest": 7}}, "+1": {"nearest_atoms_Å": {"N": [2.27, 2.27, 2.28, 2.33]}, "guest_off_its_site_Å": 0.19, "largest_move_of_a_host_atom_Å": 0.31, "the_cell's_moment_μB": 2, "moment_on_the_guest_μB": 0.16, "highest_filled_orbital": {"eV": 0.2, "percent_on_the_guest": 6}, "lowest_empty_orbital": {"eV": 1.7, "percent_on_the_guest": 8}}, "0": {"nearest_atoms_Å": {"N": [2.26, 2.26, 2.28, 2.33]}, "guest_off_its_site_Å": 0.17, "largest_move_of_a_host_atom_Å": 0.37, "the_cell's_moment_μB": 1, "moment_on_the_guest_μB": 0.08, "highest_filled_orbital": {"eV": 0.37, "percent_on_the_guest": 7}, "lowest_empty_orbital": {"eV": 2.1, "percent_on_the_guest": 8}}, "-1": {"no_atom_moved_in_this_functional": true, "nearest_atoms_Å": {"N": [2.26, 2.26, 2.28, 2.33]}, "guest_off_its_site_Å": 0.05, "largest_move_of_a_host_atom_Å": 0.26, "the_cell's_moment_μB": 0, "highest_filled_orbital": {"eV": 0.57, "percent_on_the_guest": 7}, "lowest_empty_orbital": {"eV": 5.64, "percent_on_the_guest": 1}}}}, "DD-RSH-CAM": {"moments_and_shares": "Hirshfeld's and Voronoi's, in our DFT code", "nearest_atoms_of_the_replaced_atom_Å": {"N": [2.08, 2.08, 2.08, 2.11]}, "by_charge": {"+2": {"nearest_atoms_Å": {"N": [2.25, 2.27, 2.28, 2.33]}, "guest_off_its_site_Å": 0.15, "largest_move_of_a_host_atom_Å": 0.27, "the_cell's_moment_μB": 3, "moment_on_the_guest_μB": 0.24, "highest_filled_orbital": {"eV": 0.0, "percent_on_the_guest": 6}, "lowest_empty_orbital": {"eV": 2.53, "percent_on_the_guest": 8}}, "+1": {"nearest_atoms_Å": {"N": [2.27, 2.27, 2.27, 2.33]}, "guest_off_its_site_Å": 0.19, "largest_move_of_a_host_atom_Å": 0.3, "the_cell's_moment_μB": 2, "moment_on_the_guest_μB": 0.16, "highest_filled_orbital": {"eV": 0.18, "percent_on_the_guest": 6}, "lowest_empty_orbital": {"eV": 2.9, "percent_on_the_guest": 9}}, "0": {"nearest_atoms_Å": {"N": [2.26, 2.26, 2.28, 2.32]}, "guest_off_its_site_Å": 0.16, "largest_move_of_a_host_atom_Å": 0.36, "the_cell's_moment_μB": 1, "moment_on_the_guest_μB": 0.08, "highest_filled_orbital": {"eV": 0.35, "percent_on_the_guest": 7}, "lowest_empty_orbital": {"eV": 3.35, "percent_on_the_guest": 9}}, "-1": {"no_atom_moved_in_this_functional": true, "nearest_atoms_Å": {"N": [2.26, 2.26, 2.28, 2.33]}, "guest_off_its_site_Å": 0.05, "largest_move_of_a_host_atom_Å": 0.26, "the_cell's_moment_μB": 0, "highest_filled_orbital": {"eV": 0.55, "percent_on_the_guest": 7}, "lowest_empty_orbital": {"eV": 6.41, "percent_on_the_guest": 1}}}}}, "structure": {"host": {"relaxed_in": "r²SCAN", "relaxed_by": "our DFT code", "cell": {"a": 10.17, "b": 6.315, "c": 7.464, "beta": 132.77}, "sites": [["In", "2a", 0, 0, 0], ["Al", "2a", 0.0872, 0, 0.6678], ["Al", "2a", 0.5008, 0, 0.0076], ["Al", "2a", 0.5767, 0, 0.6676], ["Al", "4b", 0.2497, 0.2528, 0.5039], ["Al", "4b", 0.3373, 0.2498, 0.1753], ["N", "2a", 0.2086, 0, 0.0022], ["N", "2a", 0.277, 0, 0.6695], ["N", "2a", 0.6919, 0, 0.0059], ["N", "2a", 0.7506, 0, 0.6437], ["N", "4b", 0.0273, 0.2674, 0.1858], ["N", "4b", 0.439, 0.2528, 0.5054]], "starting_structure": "an ordered model of a disordered alloy, made by putting other elements into a structure from the Materials Project or the Crystallography Open Database and relaxing it with the learned potential PET-OMat"}, "defect_in_r²SCAN": {"supercell_vectors_Å": [[-5.07, 6.315, 5.478], [5.07, 6.315, -5.478], [-5.1, 6.315, -5.481]], "the_16_nearest_atoms_from_the_guest_by_charge_Å": {"+1": [["N", -0.58, -1.86, 1.14], ["N", -0.72, -0.1, -2.14], ["N", -0.64, 1.81, 1.22], ["N", 2.33, -0.1, 0.09], ["N", -3.0, -0.09, 0.11], ["Al", 0.11, 1.52, -2.71], ["Al", 0.11, 3.13, 0.09], ["Al", -2.53, 1.52, 1.07], ["Al", -2.43, -1.71, 1.06], ["Al", -2.63, -0.1, -1.79], ["Al", 0.11, -1.73, -2.68], ["Al", 2.71, -0.1, -1.72], ["Al", 2.69, 1.46, 1.04], ["Al", 0.08, -3.26, 0.15], ["Al", 0.13, 1.5, 2.92], ["Al", 2.66, -1.66, 1.04]], "0": [["N", -0.83, 0.0, -2.09], ["N", -0.67, -1.77, 1.25], ["N", -0.67, 1.77, 1.25], ["N", 2.32, 0.0, 0.19], ["Al", 0.01, -1.63, -2.62], ["Al", 0.01, 1.63, -2.62], ["N", -3.1, 0.0, 0.2], ["Al", 2.66, 0.0, -1.63], ["Al", -0.01, -3.16, 0.25], ["Al", -0.01, 3.16, 0.25], ["Al", -2.51, -1.6, 1.16], ["Al", -2.51, 1.6, 1.16], ["Al", -2.72, 0.0, -1.69], ["Al", 2.6, 1.57, 1.15], ["Al", 2.6, -1.57, 1.15], ["Al", 0.01, 1.61, 2.94]], "-1": [["N", -0.76, 1.81, 1.14], ["N", -0.76, -1.81, 1.14], ["N", -0.86, 0.0, -2.11], ["N", 2.33, 0.0, 0.05], ["Al", -0.09, -1.55, -2.72], ["Al", -0.09, 1.55, -2.72], ["Al", 2.6, 0.0, -1.79], ["Al", -0.09, -3.17, 0.11], ["Al", -0.09, 3.16, 0.11], ["Al", 2.56, 1.57, 1.0], ["Al", 2.56, -1.57, 1.0], ["N", -3.2, 0.0, 0.07], ["Al", -2.58, -1.59, 1.02], ["Al", -2.58, 1.59, 1.02], ["Al", -2.68, 0.0, -1.82], ["Al", -0.07, 1.63, 2.8]]}}}, "notes": {"on all the methods": ["Charges from +3 to −1 were calculated, in a supercell of 64 atoms whose images lie 9.8 Å apart. There, at one mean-value k-point, away from Γ, VASP relaxed 48 defect structures with PBEsol, and then, with r²SCAN, the best at each charge that the defect held. A relaxation stops, often at its first step in the second functional, once it is predicted to gain under 4 meV more in the first or 8 meV in the second (16 after its first step), and that gain is counted. One that runs out of steps may have up to 50 meV left. The size correction (after Kumagai and Oba) uses a static permittivity of 8.3 to 9.5 by axis. Of the structures in PBEsol, 12 began from random distortions, at charges of +1, 0 and −1. Where PBEsol left other forms near the best there, the lowest few were relaxed in r²SCAN too. Last, two in PBEsol began from the best structure of a nearby charge. That stage found no clearly lower state that is counted. Since the first supercell's size can decide between close structures, one more of them, at a charge of +1, was relaxed in r²SCAN in a larger one too. No clearly lower state came of that.", "Only the nearest neighbours are listed, so longer bonds may be left out.", "Every value leaves out spin–orbit coupling, which in r²SCAN hardly changes the host's gap.", "The host was relaxed with its symmetry kept. On a coarser k-mesh that both codes took, VASP's gap with the supercell's PAW files differs from our DFT code's in HSE06 by −0.011 eV (−0.2%), and in DD-RSH-CAM by −0.041 eV (−0.8%). The conduction-band bottom is set by our DFT code's gap, so depths below it from VASP's cells would change by as much against VASP's own.", "DD-RSH-CAM's share of exact exchange comes from the electronic permittivity in r²SCAN, and wasn't made self-consistent. Fitted to the screening in the random-phase approximation on r²SCAN's bands, its inverse range is 1.43 Å⁻¹.", "The search can still miss a lower structure. In 91 settled defects of a random sample, twelve further random starting structures at each charge that they held lowered the least energy at some Fermi level by over 0.1 eV in 11, in r²SCAN's first supercell. The median of those falls was 0.4 eV (17% of the gap), and the largest 1.9 eV. Counting unstable charges too, 27 of 424 states fell by over 0.1 eV. This record's values include no such further random structures.", "To scale any error here, 0.1 eV is 2.2% of this crystal's gap in HSE06. The tests and other runs of ours that the methods' notes cite mostly used earlier builds of the programs."], "on r²SCAN": ["Aligned by the mean electrostatic potential, HSE06's valence-band top lies 0.63 eV below r²SCAN's, and its conduction-band bottom 0.09 eV above r²SCAN's, whose gap is 3.81 eV with the supercell's settings. Unless it is said below, a deep level stays put while those edges move, so its depth changes by that edge's shift.", "With r²SCAN, VASP also relaxed the states that are stable or nearly so in a larger supercell, of 128 atoms whose images lie 12.0 Å apart, and corrected them likewise. That changed their energies by +0.05 eV at +1, +0.02 eV at 0, +0.02 eV at 0 with the hole trapped and +0.05 eV at −1. The results include those changes, while the structures and the relaxation that follows a capture are the first cell's. Any other charge takes the change of the nearest one that was repeated without a trapped carrier. Counting from the valence-band top, the first cell alone gave (+1/0) unsettled at 0.85 eV; (0/−1) at 1.78 eV.", "The level (+1/0) isn't settled, since if the localised hole comes out too deep, it comes out too near the valence band. The crossing (+1/−1) doesn't depend on that, and lies 1.31 eV above the valence-band top. At the level (0/−1) the hole is localised on a single N (one with 3 Al and 1 Sr neighbours). Its energy is taken from the orbital that it empties, in the distorted cell with that orbital filled, since r²SCAN would spread it out, and moves with the valence-band top from r²SCAN to HSE06.", "At a charge of −1, it has 4 N at 2.27 to 2.33 Å, where In had 4 N at 2.08 to 2.11 Å. At a charge of +1, with two unpaired electrons and 59% of the atoms' spin on two N, it has 4 N at 2.26 to 2.33 Å, where In had 4 N at 2.08 to 2.11 Å. At a charge of 0 the defect has the localised hole. 60% of its orbital is on one N, with 17% on one Sr nearby. The N's 3 bonds to Al, of 1.83 Å, lengthen by between 0.08 and 0.10 Å, and its bond to Sr, of 2.28 Å, shortens by 0.03 Å.", "By these energies the crystal can't form from N₂ at 1000 K and 1 bar (−1.03 eV for N), so, of the growths that its competing phases allow, the one that needs the least of that gas is taken, whether or not it is the best. These energies put the crystal 45 meV per atom above its competing phases of other formulas, so it is taken as level with them, which narrows the chemical potentials' range or fixes them.", "At a charge of 0 the defect can capture an electron from the conduction-band bottom, which frees 2.72 eV. The atoms then move, by 1.8 amu^½ Å in mass-weighted distance, and give 0.72 eV to phonons, so the emission peaks at 2.00 eV. Of that relaxation, 0.23 eV is the correction for the cell's size, mostly for the ions' polarisation beyond it. The motion and its forces are only those within the cell. By the forces that set off that motion, the phonons' mean energy is 69 meV, and so the Huang–Rhys factor is 10. That makes the band 0.52 eV wide at half its height in the cold, and 0.56 eV at 300 K. The two states' parabolas cross 1.4 eV up, which is the classical barrier to capture without light. Any error in HSE06's gap passes into these energies. Stiff modes rule the phonons' mean energy, so the Huang–Rhys factor is a lower bound. In our tests of an earlier version of this method in GaN, emission peaks were 0.15 to 0.9 eV too low, or 4 to 26% of its gap.", "At a charge of +3 at least one starting structure didn't settle, or moved atoms too far out for this cell, and is left out.", "These numbers aren't settled, and are only for information. With the Fermi level at the valence-band top, the formation energy came out at 4.64 eV at a charge of +2. Counted from the valence-band top, the runs put the level (+1/0) at 0.81 eV.", "With the Fermi level at the valence-band top, the formation energy is 5.45 eV at a charge of +3. By these runs that charge is never stable, and in a larger cell the defect may not keep it.", "HSE06 often makes so wide a gap too narrow, by a few tenths of an eV or, in the widest, by over 2 eV, so levels may lie further from one edge or both than is given, and one just inside the true gap may be missed. The edges' error also passes into the formation energies of charged states, and of those with a shallow or localised carrier.", "The chemical potentials rest on energies at 0 K in r²SCAN, by our DFT code, of the elements, the host and any competing phases, each relaxed within its symmetry and searched for lower magnetic states in small cells. Those phases were picked from lists of known and predicted crystals by earlier calculations and learned potentials' estimates, so one may have been missed. Unmeasured cells that seem to be only the host with a little of the guest weren't counted.", "The potentials depend on a compound of which our lists have no measured structure. If it isn't really so stable, the defect would usually cost less."], "on HSE06": ["Our DFT code then relaxed the perfect cell and six of the defect's structures in HSE06, on the same lattice. The perfect cell's atoms moved by up to 0.01 Å, which gained 0.01 eV, and the defect's structures were given the same moves beforehand. The valence-band top and the gap of 4.54 eV are HSE06's by our DFT code for the crystal's own cell, whose atoms were relaxed likewise, but on a k-mesh and with its symmetry kept. That widened the gap by 0.01 eV.", "A charge of +2 isn't counted, since its last carriers may belong to the host, and stay near the defect only in so small a cell. But it may be a real state of the defect.", "At each structure's end our DFT code searched for a lower electronic state, with the net spin free. The atoms were held in that search, so it can miss a state that is lower only once they have moved. For the states that count it found none more than 0.03 eV lower.", "With r²SCAN, VASP also relaxed the states that are stable or nearly so in a larger supercell, of 128 atoms whose images lie 12.0 Å apart, and corrected them likewise. That changed their energies by +0.05 eV at +1, +0.02 eV at 0 and +0.05 eV at −1. HSE06 wasn't run in that cell, and its energies at those charges are given the same changes. Any other charge takes the change of the nearest one that was repeated without a trapped carrier. Where its own hole is spread and not trapped, that state takes the change of the one without it.", "As the Fermi level rises through the gap, the defect's charge seems to go from +2 to +1, then 0, then −1. (+2/+1) isn't settled, and came out 0.16 eV above the valence-band top and 4.38 eV below the conduction-band bottom. (+1/0) lies 0.74 eV above the valence-band top and 3.80 eV below the conduction-band bottom. (0/−1) lies 1.48 eV above the valence-band top and 3.06 eV below the conduction-band bottom.", "Counting from the valence-band top, the study from r²SCAN's energies, in HSE06's gap of 4.53 eV on r²SCAN's structure, has (+1/0) unsettled at 0.81 eV; (0/−1) at 1.81 eV. That study's energy at a charge of 0 isn't plain r²SCAN's, whose self-interaction tends to spread a carrier. The trapped hole's energy is taken from its orbital, as calculated in the same structure without that carrier.", "At a charge of −1, it has 4 N at 2.26 to 2.33 Å, where In had 4 N at 2.07 to 2.10 Å. At a charge of 0, with one unpaired electron and 65% of the atoms' spin on one N, it has 4 N at 2.26 to 2.33 Å, where In had 4 N at 2.07 to 2.10 Å. At a charge of +1, with two unpaired electrons and 65% of the atoms' spin on two N, it has 4 N at 2.27 to 2.33 Å, where In had 4 N at 2.07 to 2.10 Å. At a charge of +2, with three unpaired electrons and 65% of the atoms' spin on three N, it has 4 N at 2.27 to 2.33 Å, where In had 4 N at 2.07 to 2.10 Å.", "The defect's own relaxation in HSE06 gained 0.03 eV at +3, 0.21 eV at +2, 0.03 eV at +1, 0.01 eV at 0 and 0.00 eV at −1. With self-interaction taken out, the study in r²SCAN traps a hole 1.81 eV from the valence-band top, at a charge of 0. Methods can differ by half an eV or more on such a carrier, even on one structure.", "At a charge of 0 the defect can capture an electron from the conduction-band bottom, which frees 3.06 eV. The atoms then move, by 1.9 amu^½ Å in mass-weighted distance, and give 0.83 eV to phonons, so the emission peaks at 2.23 eV. Of that relaxation, 0.21 eV is the correction for the cell's size, mostly for the ions' polarisation beyond it. The motion and its forces are only those within the cell. By the forces that set off that motion, the phonons' mean energy is 70 meV, and so the Huang–Rhys factor is 12. That makes the band 0.57 eV wide at half its height in the cold, and 0.61 eV at 300 K. The two states' parabolas cross 1.5 eV up, which is the classical barrier to capture without light. Any error in HSE06's gap passes into these energies. Stiff modes rule the phonons' mean energy, so the Huang–Rhys factor is a lower bound. This hybrid's light, as it's calculated here, wasn't checked against measurement.", "At a charge of +3 at least one starting structure didn't settle, or moved atoms too far out for this cell, and is left out. That near the valence-band top, and at so high a charge, (+2/+1) may not lie in the gap at all, given the error of the correction for the cell's size.", "HSE06 often makes so wide a gap too narrow, by a few tenths of an eV or, in the widest, by over 2 eV, so levels may lie further from one edge or both than is given, and one just inside the true gap may be missed.", "The search can miss holes that are trapped on separate anions, and the hybrid was given a further start for them only where its notes say so, on one choice of atoms. So a state with several holes may lie lower than any here, by some tenths of an eV or more, which would move or add levels on the valence band's side."], "on DD-RSH-CAM": ["Our DFT code then relaxed the perfect cell and six of the defect's structures in DD-RSH-CAM, on the same lattice. The perfect cell's atoms moved by up to 0.01 Å, which gained 0.01 eV, and the defect's structures were given the same moves beforehand. The valence-band top and the gap of 5.22 eV are DD-RSH-CAM's by our DFT code for the crystal's own cell, whose atoms were relaxed likewise, but on a k-mesh and with its symmetry kept. That widened the gap by 0.01 eV. DD-RSH-CAM's share of exact exchange falls from 100% at short range to 22% at long range, which is the inverse of the crystal's electronic permittivity, and is half way between at 0.3 Å.", "The study in r²SCAN doesn't give +2 as a stable charge. In the hybrid, our test of the orbitals doesn't show the last carriers there to be the band's own. They may still lie largely on the host's atoms, so that charge is less sure.", "At each structure's end our DFT code searched for a lower electronic state, with the net spin free. The atoms were held in that search, so it can miss a state that is lower only once they have moved. For the states that count it found none more than 0.03 eV lower.", "With r²SCAN, VASP also relaxed the states that are stable or nearly so in a larger supercell, of 128 atoms whose images lie 12.0 Å apart, and corrected them likewise. That changed their energies by +0.05 eV at +1, +0.02 eV at 0 and +0.05 eV at −1. DD-RSH-CAM wasn't run in that cell, and its energies at those charges are given the same changes. Any other charge takes the change of the nearest one that was repeated without a trapped carrier. Where its own hole is spread and not trapped, that state takes the change of the one without it.", "Counting from the valence-band top, the study from r²SCAN's energies, in HSE06's gap of 4.5 eV, has (+1/0) unsettled at 0.81 eV; (0/−1) at 1.81 eV. That puts (0/−1) 2.72 eV below HSE06's conduction-band bottom. That study's energy at a charge of 0 isn't plain r²SCAN's, whose self-interaction tends to spread a carrier. The trapped hole's energy is taken from its orbital, as calculated in the same structure without that carrier.", "At a charge of −1, it has 4 N at 2.26 to 2.33 Å, where In had 4 N at 2.07 to 2.11 Å. At a charge of 0, with one unpaired electron and 69% of the atoms' spin on one N, it has 4 N at 2.26 to 2.32 Å, where In had 4 N at 2.07 to 2.11 Å. At a charge of +1, with two unpaired electrons and 69% of the atoms' spin on two N, it has 4 N at 2.27 to 2.33 Å, where In had 4 N at 2.07 to 2.11 Å. At a charge of +2, with three unpaired electrons and 69% of the atoms' spin on three N, it has 4 N at 2.25 to 2.33 Å, where In had 4 N at 2.07 to 2.11 Å.", "The defect's own relaxation in DD-RSH-CAM gained 0.09 eV at +3, 0.34 eV at +2, 0.05 eV at +1, 0.01 eV at 0 and 0.00 eV at −1. With self-interaction taken out, the study in r²SCAN traps a hole 1.81 eV from the valence-band top, at a charge of 0. Methods can differ by half an eV or more on such a carrier, even on one structure.", "Of that relaxation, 0.22 eV is the correction for the cell's size, mostly for the ions' polarisation beyond it. The motion and its forces are only those within the cell. By the forces that set off that motion, the phonons' mean energy is 71 meV, and so the Huang–Rhys factor is 13. That makes the band 0.59 eV wide at half its height in the cold, and 0.63 eV at 300 K. The two states' parabolas cross 1.4 eV up, which is the classical barrier to capture without light. Any error in DD-RSH-CAM's gap passes into these energies. Stiff modes rule the phonons' mean energy, so the Huang–Rhys factor is a lower bound. This hybrid's light, as it's calculated here, wasn't checked against measurement.", "At a charge of +3 at least one starting structure didn't settle, or moved atoms too far out for this cell, and is left out.", "The search can miss holes that are trapped on separate anions, and the hybrid was given a further start for them only where its notes say so, on one choice of atoms. So a state with several holes may lie lower than any here, by some tenths of an eV or more, which would move or add levels on the valence band's side."]}, "run_times": ["HSE06 single point, with a search for lower states, in our DFT code, 2 runs (64 atoms): 58 to 89 s each on 8 vCPUs (AMD EPYC, Intel Xeon).", "HSE06 relaxation, with a search for lower states, in our DFT code, 7 runs (64 atoms): 68 to 883 s each on 8 vCPUs (AMD EPYC, Intel Xeon).", "HSE06 band edges of the host in our DFT code (16 atoms): 20 s on 16 vCPUs (AMD EPYC).", "HSE06 relaxation of the host's own cell in our DFT code (16 atoms): 82 s on 8 vCPUs (Intel Xeon).", "HSE06 band edges of the host in our DFT code (16 atoms): 69 s on 8 vCPUs (Intel Xeon).", "DD-RSH-CAM single point, with a search for lower states, in our DFT code, 2 runs (64 atoms): 95 to 201 s each on 8 vCPUs (AMD EPYC).", "DD-RSH-CAM relaxation, with a search for lower states, in our DFT code, 7 runs (64 atoms): 85 to 1,609 s each on 8 vCPUs (AMD EPYC, Intel Xeon).", "DD-RSH-CAM band edges of the host in our DFT code (16 atoms): 29 s on 16 vCPUs (AMD EPYC).", "DD-RSH-CAM relaxation of the host's own cell in our DFT code (16 atoms): 123 s on 8 vCPUs (Intel Xeon).", "DD-RSH-CAM band edges of the host in our DFT code (16 atoms): 55 s on 8 vCPUs (Intel Xeon).", "HSE06 single point of a reference in our DFT code, 2 runs (1 atoms): 24 to 29 s each on 8 vCPUs (AMD EPYC).", "r²SCAN single point, with a search for lower states, in our DFT code, 4 runs (64 atoms): 17 to 45 s each on 8 vCPUs (AMD EPYC, Intel Xeon).", "r²SCAN single point of a reference in our DFT code, 2 runs (1 atoms): 5 to 7 s each on 8 vCPUs (AMD EPYC)."]}